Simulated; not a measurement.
{"formula": "Ca3SnSi2O9", "space_group": "P2_1/c", "property": "large polarons", "method": {"name": "r²SCAN, by Fröhlich's model and Feynman's solution of it, from the band masses, the Born charges and the vibrations at Γ", "program": "dft", "known_error": "In our tests on six simple semiconductors and halides, the electrons' coupling lay within 20% of the value that follows from measurements in five (listed by Devreese, arXiv:cond-mat/0004497) and was half of it in CuCl (whose measured phonon we took from memory), and holes, edges of d or f bands and compounds of Pb, Bi or Po weren't tested."}, "notes": ["Spin–orbit coupling is left out. Where an edge is made of the levels of Sn, other than s levels, it can change that carrier's mass severalfold, and the other values change with the mass.", "Masses are in electron masses, at the polar phonons' energy from each band edge, and α is the Fröhlich coupling. The model leaves out short-range forces, which can trap a carrier whatever its α.", "Here k is in the reciprocal vectors of the cell that is given.", "The remaining notes are on the crystal's structure and ground state.", "The gap in r²SCAN is typically 20 to 30% too narrow, by our tests."], "structure": {"cell": {"a": 7.339, "b": 10.062, "c": 10.42, "beta": 91.22}, "sites": [["Ca", "4e", 0.1187, 0.1645, 0.0831], ["Ca", "4e", 0.3636, 0.08, 0.3899], ["Ca", "4e", 0.3722, 0.6944, 0.4035], ["Sn", "4e", 0.1193, 0.5591, 0.1174], ["Si", "4e", 0.1678, 0.6247, 0.685], ["Si", "4e", 0.4004, 0.137, 0.8043], ["O", "4e", 0.0846, 0.0025, 0.2596], ["O", "4e", 0.0899, 0.1168, 0.5093], ["O", "4e", 0.103, 0.7312, 0.2379], ["O", "4e", 0.1458, 0.6058, 0.5333], ["O", "4e", 0.3025, 0.5006, 0.2618], ["O", "4e", 0.3393, 0.6097, 0.0173], ["O", "4e", 0.3539, 0.2322, 0.2199], ["O", "4e", 0.3803, 0.169, 0.9542], ["O", "4e", 0.3836, 0.6078, 0.7316]], "relaxed_in": "r²SCAN", "starting_structure": "a calculated one from the Materials Project"}, "values": {"electron_frohlich_coupling": 2.47, "electron_polaron_binding_meV": 162, "electron_polaron_mass_m_e": 0.91, "hole_frohlich_coupling": null, "hole_polaron_binding_meV": null, "hole_polaron_mass_m_e": null, "mean_longitudinal_polar_phonon_meV": 63}, "ground_state": {"method": "r²SCAN", "program": "dft", "energy_above_hull_meV_per_atom": 0, "magnetic_order": "none"}, "notes_on_the_results": {"notes": ["ε∞ is 3.06 and ε₀ is 9.47, and 1/ε∞ − 1/ε₀, as a mean over directions, is 0.221. The longitudinal polar modes that screen most lie between 33 and 131 meV. One mean stands for them only roughly.", "Electrons, at Γ: the conductivity mass is 0.55, and α uses ⟨√m⟩² = 0.54. Summed over the polar modes, α is 2.47, and with a mean phonon of 63 meV the length √(ħ/2mω) is 10.6 Å. The polaron is bound by 162 meV, and its mass is 0.91.", "Holes, at a point near k = (0.5, 0.22, 0): the conductivity mass is 14, and α uses ⟨√m⟩² = 12. Summed over the polar modes, α is 11.82, and with a mean phonon of 63 meV the length √(ħ/2mω) is 2.2 Å. The polaron is bound by 1120 meV, and its mass is 3800. By direction and band, the masses run from about 7.1 to 41 or more, so one mass stands for them only roughly. The polaron's binding and mass are unsure, since so strongly coupled a carrier may well trap itself and hop, which a large polaron's model doesn't describe. None of these numbers for the holes counts as a value, since in some directions their band turns back short of the energy at which its mass is fitted, so that the fitted masses jump from one direction to the next.", "Each band within 0.12 eV of an edge is calculated out to 0.4 Å⁻¹ from it, and interpolated smoothly between the calculated directions. The conductivity mass is from the carriers' mean squared speed in those bands, by Boltzmann's weights. Their kT is set to two fifths of the phonons' energy, so that a parabolic band's current would be carried at that energy.", "For the coupling and the range of masses, a band is taken as a parabola in each direction, which understates α and the polaron's mass where it flattens further out. Where it doesn't reach the phonons' energy, the parabola is fitted where it comes nearest to that, and is rough. In the coupling, a split-off band counts by its Boltzmann factor at 300 K, or is left out if it's over 0.04 eV away and flat in some direction. A polaron's mass is the conductivity mass times the factor that Feynman's whole solution gives for the ellipsoid that best fits its band."]}, "run_times": {"this_property": ["r²SCAN DFPT Γ-point phonons, permittivity and Born charges with their ground state (60 atoms, 12 k-points, further k-points of its own for the field's response): 9.9 min on 16 vCPUs (Intel Xeon).", "r²SCAN single point with band energies, 3 runs (60 atoms, 12 k-points): from 15 s (bands at 1 k-point) to 2.6 min (bands at 197 k-points) on 16 vCPUs (Intel Xeon), summing to 4.8 min.", "Together these used 3.9 vCPU-hours."]}}